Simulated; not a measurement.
{"material": "amorphous Ti₀.₇Sm₀.₃O₁.₈₅ on 4H-SiC", "family": "amorphous insulators on GaN and silicon carbide", "design": {"channel": "4H-SiC", "host": "Ti", "guest": "Sm", "share": 0.3, "nitrogen": 0}, "what": "one periodic stack of amorphous Ti₀.₇Sm₀.₃O₁.₈₅ and 4H-SiC(0001), with two interfaces", "formula": "Sm10Ti23C120H24O73Si120", "method": "Quenched from the melt with the learned potential PET-MAD, and partly relaxed in r²SCAN (our DFT code) with the channel's inner planes held. The barriers use this stack's line-up, HSE06 edges for the channel, and dielectric-dependent PBE0 edges for the vibrating glass. The channel is two mirrored halves, whose backs are capped with hydrogen and face each other across a gap.", "check_against_measurements": {"summary": "Barriers for holes were compared with 18 photoemission values from three groups, mostly of simple oxides on GaN. A change of insulator within one group's values was 0.63 eV off, against 1.03 eV for predicting no change, but among the metal oxides alone it was hardly better than predicting no change. Barriers for electrons failed the same check (1.6 eV off, no better than no change), and oxynitrides, the interface's own dipole and the other properties are unchecked.", "properties": {"barrier for holes": {"bar": "missed, with an error in a change of 0.63 eV, where 0.5 was allowed and predicting no change gives 1.03", "least_change_taken_as_resolved": "0.65 eV"}}, "failed": {"barrier for electrons": "an error in a change of 1.63 eV, against a bar of 0.50 and 1.60 for predicting no change"}}, "known_limit": "Against 12 measured cases on GaN and SiC, ten of this method's conduction edges were within about 0.8 eV, as often high as low. MgO's was about 3 eV too low, and that of an oxide of Al and Ti 1.5 eV too high. So a change in the barrier for electrons between insulators was no better than predicting none. Where our DFT code holds a lanthanide's 4f shell in the core, it uses pslibrary's PAW files with an added f projector. That projector was set by agreement with VASP, so a repeat in VASP isn't wholly independent.", "caveats": ["The learned potential treated Sm as Y. DFT has Sm with its 4f shell in the core, so the edges leave out any 4f levels.", "By our own rule, a cell is partly crystallised if its cations' strongest Bragg peak is over half a perfect crystal's. Glassy ones have 0.15 to 0.4 of it, and some lie between.", "The hybrid's gaps of these glasses can miss those of real films by about 2 eV either way. Silica's is 9.9 eV against a measured 8.9 (Afanas'ev and Stesmans, 2000), and MgO's barriers on GaN are 2.3 eV for holes and 0.1 for electrons, against a measured 1.2 and 2.8 (Supardan and colleagues, 2019)."], "quench_ps": 13.8, "partly_crystallised": false, "strongest_bragg_peak_of_the_cations": 0.339, "barriers_ev": {"electrons": -0.241, "holes": 1.906}, "r2scan_gap_at_one_k_point_ev": 1.864, "largest_force_left_ev_angstrom": 0.121, "structure_from_learned_potential": {"lattice_angstrom": [[9.228, 5.328, 0.0], [-9.228, 5.328, 0.0], [0.0, 0.0, 43.538]], "sites_fractional": [["Si", 0.9999, 0.5037, 0.6275], ["Si", 0.1669, 0.8355, 0.6281], ["Si", 0.9992, 0.0017, 0.6294], ["Si", 0.1669, 0.3364, 0.6301], ["Si", 0.3344, 0.6716, 0.6283], ["Si", 0.3299, 0.1694, 0.6304], ["Si", 0.5025, 0.5015, 0.6295], ["Si", 0.6658, 0.8364, 0.6291], ["Si", 0.498, 0.0013, 0.6307], ["Si", 0.6677, 0.3424, 0.6314], ["Si", 0.836, 0.6707, 0.6306], ["Si", 0.8363, 0.1732, 0.6306], ["C", 0.1678, 0.6697, 0.614], ["C", 0.3338, 0.0043, 0.6155], ["C", 0.1649, 0.1694, 0.6152], ["C", 0.3345, 0.5026, 0.6159], ["C", 0.4999, 0.8373, 0.6145], ["C", 0.4981, 0.3336, 0.6154], ["C", 0.6683, 0.669, 0.6153], ["C", 0.8341, 0.0043, 0.6152], ["C", 0.6663, 0.1709, 0.6175], ["C", 0.8336, 0.5044, 0.6147], ["C", 0.0001, 0.836, 0.6151], ["C", 0.002, 0.3366, 0.6147], ["Si", 0.1669, 0.6672, 0.5711], ["Si", 0.3338, 0.0012, 0.5719], ["Si", 0.1662, 0.1672, 0.5718], ["Si", 0.3335, 0.5002, 0.5719], ["Si", 0.5, 0.8343, 0.5715], ["Si", 0.4997, 0.333, 0.572], ["Si", 0.6672, 0.6668, 0.5719], ["Si", 0.8336, 0.001, 0.5719], ["Si", 0.6664, 0.1674, 0.5727], ["Si", 0.8328, 0.5007, 0.5717], ["Si", 0.9995, 0.8335, 0.5717], ["Si", 0.0003, 0.3333, 0.5716], ["C", 0.1667, 0.5, 0.5573], ["C", 0.3333, 0.8333, 0.5573], ["C", 0.1667, 1.0, 0.5573], ["C", 0.3333, 0.3333, 0.5573], ["C", 0.5, 0.6667, 0.5573], ["C", 0.5, 0.1667, 0.5573], ["C", 0.6667, 0.5, 0.5573], ["C", 0.8333, 0.8333, 0.5573], ["C", 0.6667, 1.0, 0.5573], ["C", 0.8333, 0.3333, 0.5573], ["C", 0.0, 0.6667, 0.5573], ["C", 0.0, 0.1667, 0.5573], ["Si", 0.1667, 0.5, 0.5138], ["Si", 0.3333, 0.8333, 0.5138], ["Si", 0.1667, 1.0, 0.5138], ["Si", 0.3333, 0.3333, 0.5138], ["Si", 0.5, 0.6667, 0.5138], ["Si", 0.5, 0.1667, 0.5138], ["Si", 0.6667, 0.5, 0.5138], ["Si", 0.8333, 0.8333, 0.5138], ["Si", 0.6667, 1.0, 0.5138], ["Si", 0.8333, 0.3333, 0.5138], ["Si", 0.0, 0.6667, 0.5138], ["Si", 0.0, 0.1667, 0.5138], ["C", 0.1667, 0.6667, 0.4993], ["C", 0.3333, 0.0, 0.4993], ["C", 0.1667, 0.1667, 0.4993], ["C", 0.3333, 0.5, 0.4993], ["C", 0.5, 0.8333, 0.4993], ["C", 0.5, 0.3333, 0.4993], ["C", 0.6667, 0.6667, 0.4993], ["C", 0.8333, 0.0, 0.4993], ["C", 0.6667, 0.1667, 0.4993], ["C", 0.8333, 0.5, 0.4993], ["C", 0.0, 0.8333, 0.4993], ["C", 0.0, 0.3333, 0.4993], ["Si", 0.1667, 0.6667, 0.4559], ["Si", 0.3333, 0.0, 0.4559], ["Si", 0.1667, 0.1667, 0.4559], ["Si", 0.3333, 0.5, 0.4559], ["Si", 0.5, 0.8333, 0.4559], ["Si", 0.5, 0.3333, 0.4559], ["Si", 0.6667, 0.6667, 0.4559], ["Si", 0.8333, 0.0, 0.4559], ["Si", 0.6667, 0.1667, 0.4559], ["Si", 0.8333, 0.5, 0.4559], ["Si", 0.0, 0.8333, 0.4559], ["Si", 0.0, 0.3333, 0.4559], ["C", 1.0, 0.5, 0.4416], ["C", 0.1667, 0.8333, 0.4416], ["C", 0.0, 0.0, 0.4416], ["C", 0.1667, 0.3333, 0.4416], ["C", 0.3333, 0.6667, 0.4416], ["C", 0.3333, 0.1667, 0.4416], ["C", 0.5, 0.5, 0.4416], ["C", 0.6667, 0.8333, 0.4416], ["C", 0.5, 1.0, 0.4416], ["C", 0.6667, 0.3333, 0.4416], ["C", 0.8333, 0.6667, 0.4416], ["C", 0.8333, 0.1667, 0.4416], ["Si", 1.0, 0.5, 0.3981], ["Si", 0.1667, 0.8333, 0.3981], ["Si", 0.0, 0.0, 0.3981], ["Si", 0.1667, 0.3333, 0.3981], ["Si", 0.3333, 0.6667, 0.3981], ["Si", 0.3333, 0.1667, 0.3981], ["Si", 0.5, 0.5, 0.3981], ["Si", 0.6667, 0.8333, 0.3981], ["Si", 0.5, 1.0, 0.3981], ["Si", 0.6667, 0.3333, 0.3981], ["Si", 0.8333, 0.6667, 0.3981], ["Si", 0.8333, 0.1667, 0.3981], ["C", 0.1667, 0.6667, 0.3836], ["C", 0.3333, 0.0, 0.3836], ["C", 0.1667, 0.1667, 0.3836], ["C", 0.3333, 0.5, 0.3836], ["C", 0.5, 0.8333, 0.3836], ["C", 0.5, 0.3333, 0.3836], ["C", 0.6667, 0.6667, 0.3836], ["C", 0.8333, 0.0, 0.3836], ["C", 0.6667, 0.1667, 0.3836], ["C", 0.8333, 0.5, 0.3836], ["C", 0.0, 0.8333, 0.3836], ["C", 0.0, 0.3333, 0.3836], ["H", 0.1667, 0.6667, 0.359], ["H", 0.3333, 0.0, 0.359], ["H", 0.1667, 0.1667, 0.359], ["H", 0.3333, 0.5, 0.359], ["H", 0.5, 0.8333, 0.359], ["H", 0.5, 0.3333, 0.359], ["H", 0.6667, 0.6667, 0.359], ["H", 0.8333, 0.0, 0.359], ["H", 0.6667, 0.1667, 0.359], ["H", 0.8333, 0.5, 0.359], ["H", 0.0, 0.8333, 0.359], ["H", 0.0, 0.3333, 0.359], ["Si", 0.0015, 0.4997, 0.9994], ["Si", 0.1635, 0.8311, 0.9999], ["Si", 0.9966, 0.0017, 0.998], ["Si", 0.169, 0.3358, 0.0003], ["Si", 0.3347, 0.6664, 0.0006], ["Si", 0.3373, 0.1666, 0.9995], ["Si", 0.5018, 0.5015, 0.0007], ["Si", 0.6674, 0.8333, 0.0007], ["Si", 0.4967, 0.9959, 0.9998], ["Si", 0.6678, 0.3359, 0.9987], ["Si", 0.8318, 0.6683, 0.9997], ["Si", 0.833, 0.1653, 0.9994], ["C", 0.1676, 0.6663, 0.0143], ["C", 0.3322, 0.9987, 0.0144], ["C", 0.1675, 0.1659, 0.0127], ["C", 0.3352, 0.5009, 0.0152], ["C", 0.5009, 0.8329, 0.0148], ["C", 0.5014, 0.3341, 0.0142], ["C", 0.6668, 0.6674, 0.0149], ["C", 0.8326, 0.0002, 0.0146], ["C", 0.6655, 0.1669, 0.0128], ["C", 0.8339, 0.5013, 0.0138], ["C", 0.9979, 0.8352, 0.0136], ["C", 0.9994, 0.3319, 0.014], ["Si", 0.1668, 0.6665, 0.0576], ["Si", 0.3331, 0.9998, 0.0577], ["Si", 0.1666, 0.1661, 0.0571], ["Si", 0.3337, 0.5002, 0.0581], ["Si", 0.5001, 0.8333, 0.058], ["Si", 0.5003, 0.3334, 0.0577], ["Si", 0.6668, 0.6669, 0.058], ["Si", 0.8334, 0.0, 0.0578], ["Si", 0.6665, 0.1669, 0.0571], ["Si", 0.8333, 0.5002, 0.0574], ["Si", 0.9994, 0.8339, 0.0573], ["Si", 0.9997, 0.333, 0.0575], ["C", 0.1667, 0.5, 0.0722], ["C", 0.3333, 0.8333, 0.0722], ["C", 0.1667, 1.0, 0.0722], ["C", 0.3333, 0.3333, 0.0722], ["C", 0.5, 0.6667, 0.0722], ["C", 0.5, 0.1667, 0.0722], ["C", 0.6667, 0.5, 0.0722], ["C", 0.8333, 0.8333, 0.0722], ["C", 0.6667, 1.0, 0.0722], ["C", 0.8333, 0.3333, 0.0722], ["C", 0.0, 0.6667, 0.0722], ["C", 0.0, 0.1667, 0.0722], ["Si", 0.1667, 0.5, 0.1157], ["Si", 0.3333, 0.8333, 0.1157], ["Si", 0.1667, 1.0, 0.1157], ["Si", 0.3333, 0.3333, 0.1157], ["Si", 0.5, 0.6667, 0.1157], ["Si", 0.5, 0.1667, 0.1157], ["Si", 0.6667, 0.5, 0.1157], ["Si", 0.8333, 0.8333, 0.1157], ["Si", 0.6667, 1.0, 0.1157], ["Si", 0.8333, 0.3333, 0.1157], ["Si", 0.0, 0.6667, 0.1157], ["Si", 0.0, 0.1667, 0.1157], ["C", 0.1667, 0.6667, 0.1301], ["C", 0.3333, 0.0, 0.1301], ["C", 0.1667, 0.1667, 0.1301], ["C", 0.3333, 0.5, 0.1301], ["C", 0.5, 0.8333, 0.1301], ["C", 0.5, 0.3333, 0.1301], ["C", 0.6667, 0.6667, 0.1301], ["C", 0.8333, 0.0, 0.1301], ["C", 0.6667, 0.1667, 0.1301], ["C", 0.8333, 0.5, 0.1301], ["C", 0.0, 0.8333, 0.1301], ["C", 0.0, 0.3333, 0.1301], ["Si", 0.1667, 0.6667, 0.1735], ["Si", 0.3333, 0.0, 0.1735], ["Si", 0.1667, 0.1667, 0.1735], ["Si", 0.3333, 0.5, 0.1735], ["Si", 0.5, 0.8333, 0.1735], ["Si", 0.5, 0.3333, 0.1735], ["Si", 0.6667, 0.6667, 0.1735], ["Si", 0.8333, 0.0, 0.1735], ["Si", 0.6667, 0.1667, 0.1735], ["Si", 0.8333, 0.5, 0.1735], ["Si", 0.0, 0.8333, 0.1735], ["Si", 0.0, 0.3333, 0.1735], ["C", 1.0, 0.5, 0.1878], ["C", 0.1667, 0.8333, 0.1878], ["C", 0.0, 0.0, 0.1878], ["C", 0.1667, 0.3333, 0.1878], ["C", 0.3333, 0.6667, 0.1878], ["C", 0.3333, 0.1667, 0.1878], ["C", 0.5, 0.5, 0.1878], ["C", 0.6667, 0.8333, 0.1878], ["C", 0.5, 1.0, 0.1878], ["C", 0.6667, 0.3333, 0.1878], ["C", 0.8333, 0.6667, 0.1878], ["C", 0.8333, 0.1667, 0.1878], ["Si", 1.0, 0.5, 0.2313], ["Si", 0.1667, 0.8333, 0.2313], ["Si", 0.0, 0.0, 0.2313], ["Si", 0.1667, 0.3333, 0.2313], ["Si", 0.3333, 0.6667, 0.2313], ["Si", 0.3333, 0.1667, 0.2313], ["Si", 0.5, 0.5, 0.2313], ["Si", 0.6667, 0.8333, 0.2313], ["Si", 0.5, 1.0, 0.2313], ["Si", 0.6667, 0.3333, 0.2313], ["Si", 0.8333, 0.6667, 0.2313], ["Si", 0.8333, 0.1667, 0.2313], ["C", 0.1667, 0.6667, 0.2458], ["C", 0.3333, 0.0, 0.2458], ["C", 0.1667, 0.1667, 0.2458], ["C", 0.3333, 0.5, 0.2458], ["C", 0.5, 0.8333, 0.2458], ["C", 0.5, 0.3333, 0.2458], ["C", 0.6667, 0.6667, 0.2458], ["C", 0.8333, 0.0, 0.2458], ["C", 0.6667, 0.1667, 0.2458], ["C", 0.8333, 0.5, 0.2458], ["C", 0.0, 0.8333, 0.2458], ["C", 0.0, 0.3333, 0.2458], ["H", 0.1667, 0.6667, 0.2704], ["H", 0.3333, 0.0, 0.2704], ["H", 0.1667, 0.1667, 0.2704], ["H", 0.3333, 0.5, 0.2704], ["H", 0.5, 0.8333, 0.2704], ["H", 0.5, 0.3333, 0.2704], ["H", 0.6667, 0.6667, 0.2704], ["H", 0.8333, 0.0, 0.2704], ["H", 0.6667, 0.1667, 0.2704], ["H", 0.8333, 0.5, 0.2704], ["H", 0.0, 0.8333, 0.2704], ["H", 0.0, 0.3333, 0.2704], ["O", 0.1292, 0.0464, 0.8987], ["Ti", 0.8804, 0.8082, 0.7642], ["O", 0.2956, 0.3134, 0.8616], ["O", 0.9788, 0.0112, 0.9603], ["O", 0.7925, 0.8961, 0.7422], ["O", 0.6599, 0.9745, 0.9144], ["O", 0.0474, 0.757, 0.8993], ["Ti", 0.9391, 0.3, 0.8709], ["O", 0.6642, 0.844, 0.6658], ["O", 0.2833, 0.4211, 0.8057], ["O", 0.6721, 0.3771, 0.6676], ["O", 0.941, 0.4569, 0.8879], ["O", 0.3106, 0.3137, 0.7233], ["O", 0.978, 0.1895, 0.9038], ["Ti", 0.6764, 0.5291, 0.6937], ["O", 0.4818, 0.1686, 0.907], ["O", 0.8297, 0.714, 0.8508], ["Ti", 0.5011, 0.8397, 0.9357], ["Ti", 0.7118, 0.7568, 0.8261], ["O", 0.1066, 0.0139, 0.719], ["O", 0.1858, 0.3581, 0.9633], ["O", 0.1418, 0.4515, 0.8501], ["Sm", 0.2608, 0.9724, 0.9276], ["O", 0.001, 0.9975, 0.6677], ["O", 0.8944, 0.341, 0.8246], ["Sm", 0.0897, 0.6474, 0.7538], ["O", 0.2211, 0.4742, 0.9048], ["O", 0.0025, 0.2138, 0.7177], ["O", 0.2164, 0.8271, 0.7193], ["O", 0.5079, 0.5063, 0.9626], ["O", 0.1694, 0.8305, 0.6654], ["O", 0.3661, 0.8407, 0.908], ["O", 0.8978, 0.3927, 0.7261], ["O", 0.5702, 0.8288, 0.7891], ["Ti", 0.8568, 0.0417, 0.933], ["Sm", 0.82, 0.9929, 0.6961], ["O", 0.7094, 0.6756, 0.7799], ["O", 0.2296, 0.1467, 0.7935], ["Ti", 0.1865, 0.2422, 0.8947], ["O", 0.8709, 0.5245, 0.7777], ["Sm", 0.8069, 0.498, 0.8251], ["O", 0.5439, 0.0195, 0.8244], ["O", 0.6042, 0.3431, 0.7906], ["O", 0.625, 0.6453, 0.7149], ["Ti", 0.1494, 0.8274, 0.8199], ["Ti", 0.0147, 0.3912, 0.6946], ["O", 0.2684, 0.7831, 0.7909], ["Ti", 0.3249, 0.4954, 0.9378], ["Ti", 0.9487, 0.2732, 0.7535], ["O", 0.6582, 0.5052, 0.9144], ["Ti", 0.6738, 0.6731, 0.9323], ["O", 0.4752, 0.7967, 0.7209], ["O", 0.8545, 0.1873, 0.668], ["O", 0.5086, 0.6686, 0.9178], ["O", 0.831, 0.1509, 0.9616], ["Ti", 0.9701, 0.8523, 0.8808], ["O", 0.3496, 0.6649, 0.9625], ["O", 0.5094, 0.5005, 0.6672], ["Sm", 0.4058, 0.3532, 0.773], ["O", 0.0091, 0.1802, 0.8407], ["O", 0.9969, 0.1894, 0.7854], ["O", 0.9994, 0.4991, 0.9625], ["O", 0.6657, 0.3445, 0.9604], ["Ti", 0.361, 0.8284, 0.6938], ["O", 0.0015, 0.5014, 0.6647], ["O", 0.1537, 0.8286, 0.9631], ["O", 0.6907, 0.8845, 0.8463], ["O", 0.4299, 0.5641, 0.7557], ["O", 0.0465, 0.8218, 0.7833], ["O", 0.3067, 0.1696, 0.668], ["Sm", 0.8817, 0.5366, 0.9298], ["O", 0.8265, 0.8348, 0.9096], ["O", 0.3597, 0.1672, 0.9618], ["O", 0.4828, 0.9704, 0.9624], ["O", 0.3856, 0.6852, 0.8453], ["O", 0.3001, 0.8727, 0.8484], ["Ti", 0.0681, 0.0746, 0.8146], ["O", 0.3369, 0.6799, 0.6663], ["Ti", 0.5814, 0.7402, 0.7522], ["Ti", 0.5103, 0.3142, 0.9325], ["O", 0.1703, 0.3392, 0.6689], ["O", 0.5523, 0.5608, 0.8321], ["O", 0.3474, 0.3327, 0.9201], ["O", 0.8168, 0.6675, 0.9618], ["O", 0.8788, 0.9232, 0.8016], ["Ti", 0.1872, 0.1866, 0.6967], ["O", 0.76, 0.1984, 0.7667], ["O", 0.0771, 0.4476, 0.7743], ["O", 0.1707, 0.5327, 0.7146], ["O", 0.0838, 0.9455, 0.8424], ["O", 0.9335, 0.7226, 0.7279], ["Ti", 0.3642, 0.4955, 0.8423], ["O", 0.0406, 0.6511, 0.8349], ["O", 0.7548, 0.1735, 0.8662], ["O", 0.8424, 0.6761, 0.6688], ["Sm", 0.3804, 0.5423, 0.7033], ["Ti", 0.7257, 0.3646, 0.7591], ["Ti", 0.064, 0.8467, 0.6998], ["O", 0.6367, 0.4082, 0.7288], ["Sm", 0.533, 0.0219, 0.8762], ["O", 0.4771, 0.9807, 0.6687], ["Ti", 0.426, 0.8288, 0.8153], ["Sm", 0.1872, 0.652, 0.8756], ["O", 0.6688, 0.8312, 0.9622], ["Ti", 0.0785, 0.3664, 0.8118], ["Sm", 0.7676, 0.0798, 0.8139]]}, "structure_after_r2scan": {"lattice_angstrom": [[9.228, 5.328, 0.0], [-9.228, 5.328, 0.0], [0.0, 0.0, 43.538]], "sites_fractional": [["Si", 0.9993, 0.5013, 0.6277], ["Si", 0.1662, 0.834, 0.6284], ["Si", 0.9991, 0.0007, 0.6299], ["Si", 0.167, 0.3349, 0.6295], ["Si", 0.3345, 0.6715, 0.6282], ["Si", 0.3297, 0.1675, 0.6298], ["Si", 0.5038, 0.4996, 0.6285], ["Si", 0.6638, 0.8317, 0.6283], ["Si", 0.4999, 0.001, 0.6298], ["Si", 0.6669, 0.3374, 0.6304], ["Si", 0.8329, 0.6662, 0.6297], ["Si", 0.8361, 0.1713, 0.6305], ["C", 0.1669, 0.6681, 0.6144], ["C", 0.3337, 0.0023, 0.6156], ["C", 0.1647, 0.1679, 0.615], ["C", 0.3352, 0.5023, 0.6161], ["C", 0.4994, 0.836, 0.6141], ["C", 0.4982, 0.3313, 0.6149], ["C", 0.6675, 0.6666, 0.6144], ["C", 0.833, 0.0018, 0.6156], ["C", 0.6672, 0.169, 0.6168], ["C", 0.8331, 0.5011, 0.6145], ["C", 0.999, 0.8341, 0.6155], ["C", 0.0017, 0.335, 0.6147], ["Si", 0.1667, 0.6669, 0.5712], ["Si", 0.3337, 0.0008, 0.5719], ["Si", 0.1659, 0.1668, 0.5717], ["Si", 0.3336, 0.5003, 0.5718], ["Si", 0.4998, 0.834, 0.5713], ["Si", 0.4997, 0.3325, 0.5717], ["Si", 0.6671, 0.6664, 0.5714], ["Si", 0.8335, 0.0006, 0.572], ["Si", 0.6667, 0.167, 0.5724], ["Si", 0.8329, 0.5001, 0.5715], ["Si", 0.9993, 0.8332, 0.5718], ["Si", 0.0002, 0.333, 0.5715], ["C", 0.1667, 0.5, 0.5573], ["C", 0.3333, 0.8333, 0.5573], ["C", 0.1667, 1.0, 0.5573], ["C", 0.3333, 0.3333, 0.5573], ["C", 0.5, 0.6667, 0.5573], ["C", 0.5, 0.1667, 0.5573], ["C", 0.6667, 0.5, 0.5573], ["C", 0.8333, 0.8333, 0.5573], ["C", 0.6667, 1.0, 0.5573], ["C", 0.8333, 0.3333, 0.5573], ["C", 0.0, 0.6667, 0.5573], ["C", 0.0, 0.1667, 0.5573], ["Si", 0.1667, 0.5, 0.5138], ["Si", 0.3333, 0.8333, 0.5138], ["Si", 0.1667, 1.0, 0.5138], ["Si", 0.3333, 0.3333, 0.5138], ["Si", 0.5, 0.6667, 0.5138], ["Si", 0.5, 0.1667, 0.5138], ["Si", 0.6667, 0.5, 0.5138], ["Si", 0.8333, 0.8333, 0.5138], ["Si", 0.6667, 1.0, 0.5138], ["Si", 0.8333, 0.3333, 0.5138], ["Si", 0.0, 0.6667, 0.5138], ["Si", 0.0, 0.1667, 0.5138], ["C", 0.1667, 0.6667, 0.4993], ["C", 0.3333, 0.0, 0.4993], ["C", 0.1667, 0.1667, 0.4993], ["C", 0.3333, 0.5, 0.4993], ["C", 0.5, 0.8333, 0.4993], ["C", 0.5, 0.3333, 0.4993], ["C", 0.6667, 0.6667, 0.4993], ["C", 0.8333, 0.0, 0.4993], ["C", 0.6667, 0.1667, 0.4993], ["C", 0.8333, 0.5, 0.4993], ["C", 0.0, 0.8333, 0.4993], ["C", 0.0, 0.3333, 0.4993], ["Si", 0.1667, 0.6667, 0.4559], ["Si", 0.3333, 0.0, 0.4559], ["Si", 0.1667, 0.1667, 0.4559], ["Si", 0.3333, 0.5, 0.4559], ["Si", 0.5, 0.8333, 0.4559], ["Si", 0.5, 0.3333, 0.4559], ["Si", 0.6667, 0.6667, 0.4559], ["Si", 0.8333, 0.0, 0.4559], ["Si", 0.6667, 0.1667, 0.4559], ["Si", 0.8333, 0.5, 0.4559], ["Si", 0.0, 0.8333, 0.4559], ["Si", 0.0, 0.3333, 0.4559], ["C", 1.0, 0.5, 0.4416], ["C", 0.1667, 0.8333, 0.4416], ["C", 0.0, 0.0, 0.4416], ["C", 0.1667, 0.3333, 0.4416], ["C", 0.3333, 0.6667, 0.4416], ["C", 0.3333, 0.1667, 0.4416], ["C", 0.5, 0.5, 0.4416], ["C", 0.6667, 0.8333, 0.4416], ["C", 0.5, 1.0, 0.4416], ["C", 0.6667, 0.3333, 0.4416], ["C", 0.8333, 0.6667, 0.4416], ["C", 0.8333, 0.1667, 0.4416], ["Si", 1.0, 0.5, 0.3981], ["Si", 0.1667, 0.8333, 0.3981], ["Si", 0.0, 0.0, 0.3981], ["Si", 0.1667, 0.3333, 0.3981], ["Si", 0.3333, 0.6667, 0.3981], ["Si", 0.3333, 0.1667, 0.3981], ["Si", 0.5, 0.5, 0.3981], ["Si", 0.6667, 0.8333, 0.3981], ["Si", 0.5, 1.0, 0.3981], ["Si", 0.6667, 0.3333, 0.3981], ["Si", 0.8333, 0.6667, 0.3981], ["Si", 0.8333, 0.1667, 0.3981], ["C", 0.1667, 0.6667, 0.3836], ["C", 0.3333, 0.0, 0.3836], ["C", 0.1667, 0.1667, 0.3836], ["C", 0.3333, 0.5, 0.3836], ["C", 0.5, 0.8333, 0.3836], ["C", 0.5, 0.3333, 0.3836], ["C", 0.6667, 0.6667, 0.3836], ["C", 0.8333, 0.0, 0.3836], ["C", 0.6667, 0.1667, 0.3836], ["C", 0.8333, 0.5, 0.3836], ["C", 0.0, 0.8333, 0.3836], ["C", 0.0, 0.3333, 0.3836], ["H", 0.1667, 0.6667, 0.359], ["H", 0.3333, 0.0, 0.359], ["H", 0.1667, 0.1667, 0.359], ["H", 0.3333, 0.5, 0.359], ["H", 0.5, 0.8333, 0.359], ["H", 0.5, 0.3333, 0.359], ["H", 0.6667, 0.6667, 0.359], ["H", 0.8333, 0.0, 0.359], ["H", 0.6667, 0.1667, 0.359], ["H", 0.8333, 0.5, 0.359], ["H", 0.0, 0.8333, 0.359], ["H", 0.0, 0.3333, 0.359], ["Si", 0.0015, 0.4973, 1.0], ["Si", 0.1618, 0.8278, 0.0003], ["Si", 0.9971, 0.0001, 0.9985], ["Si", 0.1684, 0.3341, 0.0009], ["Si", 0.3344, 0.6644, 0.001], ["Si", 0.3375, 0.1654, 0.0001], ["Si", 0.5009, 0.4988, 0.0012], ["Si", 0.6675, 0.8315, 0.001], ["Si", 0.4961, 0.9936, 0.9998], ["Si", 0.6677, 0.334, 0.9993], ["Si", 0.8311, 0.6664, 0.0001], ["Si", 0.8333, 0.1639, 0.9997], ["C", 0.1674, 0.6643, 0.0146], ["C", 0.3314, 0.9964, 0.0143], ["C", 0.1677, 0.1647, 0.013], ["C", 0.3348, 0.4991, 0.0155], ["C", 0.5009, 0.8315, 0.0149], ["C", 0.5016, 0.3326, 0.0146], ["C", 0.6661, 0.6654, 0.0151], ["C", 0.8327, 0.9988, 0.0147], ["C", 0.6653, 0.1648, 0.0127], ["C", 0.8341, 0.4999, 0.0139], ["C", 0.9974, 0.8335, 0.0139], ["C", 0.9991, 0.3299, 0.0145], ["Si", 0.1669, 0.6662, 0.0578], ["Si", 0.3329, 0.9992, 0.0577], ["Si", 0.1666, 0.1658, 0.0572], ["Si", 0.3337, 0.5, 0.0583], ["Si", 0.5001, 0.833, 0.058], ["Si", 0.5004, 0.3332, 0.0579], ["Si", 0.6665, 0.6665, 0.0581], ["Si", 0.8334, 0.9998, 0.0578], ["Si", 0.6664, 0.1664, 0.0572], ["Si", 0.8333, 0.5, 0.0575], ["Si", 0.9992, 0.8336, 0.0574], ["Si", 0.9996, 0.3325, 0.0577], ["C", 0.1667, 0.5, 0.0722], ["C", 0.3333, 0.8333, 0.0722], ["C", 0.1667, 1.0, 0.0722], ["C", 0.3333, 0.3333, 0.0722], ["C", 0.5, 0.6667, 0.0722], ["C", 0.5, 0.1667, 0.0722], ["C", 0.6667, 0.5, 0.0722], ["C", 0.8333, 0.8333, 0.0722], ["C", 0.6667, 1.0, 0.0722], ["C", 0.8333, 0.3333, 0.0722], ["C", 0.0, 0.6667, 0.0722], ["C", 0.0, 0.1667, 0.0722], ["Si", 0.1667, 0.5, 0.1157], ["Si", 0.3333, 0.8333, 0.1157], ["Si", 0.1667, 1.0, 0.1157], ["Si", 0.3333, 0.3333, 0.1157], ["Si", 0.5, 0.6667, 0.1157], ["Si", 0.5, 0.1667, 0.1157], ["Si", 0.6667, 0.5, 0.1157], ["Si", 0.8333, 0.8333, 0.1157], ["Si", 0.6667, 1.0, 0.1157], ["Si", 0.8333, 0.3333, 0.1157], ["Si", 0.0, 0.6667, 0.1157], ["Si", 0.0, 0.1667, 0.1157], ["C", 0.1667, 0.6667, 0.1301], ["C", 0.3333, 0.0, 0.1301], ["C", 0.1667, 0.1667, 0.1301], ["C", 0.3333, 0.5, 0.1301], ["C", 0.5, 0.8333, 0.1301], ["C", 0.5, 0.3333, 0.1301], ["C", 0.6667, 0.6667, 0.1301], ["C", 0.8333, 0.0, 0.1301], ["C", 0.6667, 0.1667, 0.1301], ["C", 0.8333, 0.5, 0.1301], ["C", 0.0, 0.8333, 0.1301], ["C", 0.0, 0.3333, 0.1301], ["Si", 0.1667, 0.6667, 0.1735], ["Si", 0.3333, 0.0, 0.1735], ["Si", 0.1667, 0.1667, 0.1735], ["Si", 0.3333, 0.5, 0.1735], ["Si", 0.5, 0.8333, 0.1735], ["Si", 0.5, 0.3333, 0.1735], ["Si", 0.6667, 0.6667, 0.1735], ["Si", 0.8333, 0.0, 0.1735], ["Si", 0.6667, 0.1667, 0.1735], ["Si", 0.8333, 0.5, 0.1735], ["Si", 0.0, 0.8333, 0.1735], ["Si", 0.0, 0.3333, 0.1735], ["C", 1.0, 0.5, 0.1878], ["C", 0.1667, 0.8333, 0.1878], ["C", 0.0, 0.0, 0.1878], ["C", 0.1667, 0.3333, 0.1878], ["C", 0.3333, 0.6667, 0.1878], ["C", 0.3333, 0.1667, 0.1878], ["C", 0.5, 0.5, 0.1878], ["C", 0.6667, 0.8333, 0.1878], ["C", 0.5, 1.0, 0.1878], ["C", 0.6667, 0.3333, 0.1878], ["C", 0.8333, 0.6667, 0.1878], ["C", 0.8333, 0.1667, 0.1878], ["Si", 1.0, 0.5, 0.2313], ["Si", 0.1667, 0.8333, 0.2313], ["Si", 0.0, 0.0, 0.2313], ["Si", 0.1667, 0.3333, 0.2313], ["Si", 0.3333, 0.6667, 0.2313], ["Si", 0.3333, 0.1667, 0.2313], ["Si", 0.5, 0.5, 0.2313], ["Si", 0.6667, 0.8333, 0.2313], ["Si", 0.5, 1.0, 0.2313], ["Si", 0.6667, 0.3333, 0.2313], ["Si", 0.8333, 0.6667, 0.2313], ["Si", 0.8333, 0.1667, 0.2313], ["C", 0.1667, 0.6667, 0.2458], ["C", 0.3333, 0.0, 0.2458], ["C", 0.1667, 0.1667, 0.2458], ["C", 0.3333, 0.5, 0.2458], ["C", 0.5, 0.8333, 0.2458], ["C", 0.5, 0.3333, 0.2458], ["C", 0.6667, 0.6667, 0.2458], ["C", 0.8333, 0.0, 0.2458], ["C", 0.6667, 0.1667, 0.2458], ["C", 0.8333, 0.5, 0.2458], ["C", 0.0, 0.8333, 0.2458], ["C", 0.0, 0.3333, 0.2458], ["H", 0.1667, 0.6667, 0.2704], ["H", 0.3333, 0.0, 0.2704], ["H", 0.1667, 0.1667, 0.2704], ["H", 0.3333, 0.5, 0.2704], ["H", 0.5, 0.8333, 0.2704], ["H", 0.5, 0.3333, 0.2704], ["H", 0.6667, 0.6667, 0.2704], ["H", 0.8333, 0.0, 0.2704], ["H", 0.6667, 0.1667, 0.2704], ["H", 0.8333, 0.5, 0.2704], ["H", 0.0, 0.8333, 0.2704], ["H", 0.0, 0.3333, 0.2704], ["O", 0.1291, 0.0424, 0.8977], ["Ti", 0.8882, 0.7905, 0.7643], ["O", 0.3148, 0.3065, 0.8622], ["O", 0.9807, 0.0082, 0.9606], ["O", 0.8096, 0.8862, 0.7438], ["O", 0.6657, 0.9719, 0.9151], ["O", 0.0524, 0.7519, 0.8989], ["Ti", 0.9442, 0.2902, 0.8698], ["O", 0.6533, 0.825, 0.665], ["O", 0.295, 0.4082, 0.8056], ["O", 0.669, 0.3615, 0.6674], ["O", 0.9315, 0.442, 0.8847], ["O", 0.3165, 0.3092, 0.7217], ["O", 0.9798, 0.1834, 0.9036], ["Ti", 0.6756, 0.5127, 0.6915], ["O", 0.4912, 0.1742, 0.9074], ["O", 0.8391, 0.704, 0.8517], ["Ti", 0.5046, 0.8355, 0.9362], ["Ti", 0.7187, 0.7422, 0.8264], ["O", 0.1283, 0.0182, 0.7201], ["O", 0.1837, 0.3544, 0.9639], ["O", 0.1457, 0.4237, 0.8513], ["Sm", 0.2642, 0.9689, 0.9285], ["O", 0.0016, 0.0028, 0.6681], ["O", 0.9101, 0.3257, 0.8236], ["Sm", 0.1036, 0.6328, 0.7535], ["O", 0.2195, 0.4648, 0.9059], ["O", 0.0116, 0.2044, 0.7166], ["O", 0.2474, 0.8338, 0.7206], ["O", 0.5049, 0.5002, 0.963], ["O", 0.1691, 0.8315, 0.6658], ["O", 0.3704, 0.8341, 0.9085], ["O", 0.9016, 0.3784, 0.7261], ["O", 0.5833, 0.8122, 0.7903], ["Ti", 0.8596, 0.0406, 0.9337], ["Sm", 0.8072, 0.9777, 0.6966], ["O", 0.7122, 0.655, 0.7786], ["O", 0.2446, 0.1334, 0.7937], ["Ti", 0.1907, 0.2394, 0.8936], ["O", 0.8791, 0.515, 0.7772], ["Sm", 0.8076, 0.4766, 0.8262], ["O", 0.5461, 0.0034, 0.8225], ["O", 0.6176, 0.3209, 0.7905], ["O", 0.6336, 0.6352, 0.7161], ["Ti", 0.161, 0.8156, 0.8196], ["Ti", 0.0143, 0.3804, 0.6932], ["O", 0.2798, 0.7702, 0.7908], ["Ti", 0.3249, 0.4889, 0.939], ["Ti", 0.9602, 0.2591, 0.7529], ["O", 0.6543, 0.5015, 0.9147], ["Ti", 0.6762, 0.672, 0.9324], ["O", 0.5018, 0.8042, 0.7202], ["O", 0.8534, 0.1848, 0.6681], ["O", 0.5078, 0.6645, 0.9184], ["O", 0.8333, 0.1502, 0.9617], ["Ti", 0.9748, 0.8465, 0.8806], ["O", 0.351, 0.6614, 0.963], ["O", 0.5158, 0.4947, 0.6663], ["Sm", 0.4225, 0.3411, 0.771], ["O", 0.0251, 0.1587, 0.8396], ["O", 0.008, 0.1697, 0.7839], ["O", 0.0015, 0.4925, 0.9631], ["O", 0.6665, 0.343, 0.9611], ["Ti", 0.3885, 0.8376, 0.6939], ["O", 1.0, 0.4967, 0.665], ["O", 0.1466, 0.8173, 0.9635], ["O", 0.6909, 0.8621, 0.8475], ["O", 0.4301, 0.5575, 0.7557], ["O", 0.0603, 0.8209, 0.7839], ["O", 0.3084, 0.1677, 0.6673], ["Sm", 0.8858, 0.535, 0.9296], ["O", 0.8291, 0.8257, 0.9098], ["O", 0.3628, 0.1674, 0.9626], ["O", 0.4806, 0.9663, 0.9624], ["O", 0.3903, 0.6649, 0.8446], ["O", 0.3094, 0.8592, 0.8483], ["Ti", 0.0786, 0.0525, 0.8132], ["O", 0.339, 0.6841, 0.6666], ["Ti", 0.5946, 0.7216, 0.7527], ["Ti", 0.5125, 0.3144, 0.9335], ["O", 0.17, 0.3378, 0.6683], ["O", 0.5662, 0.5407, 0.8314], ["O", 0.3425, 0.3236, 0.9208], ["O", 0.8145, 0.6646, 0.9623], ["O", 0.8811, 0.9007, 0.8026], ["Ti", 0.1872, 0.1822, 0.6957], ["O", 0.7704, 0.1824, 0.7652], ["O", 0.0863, 0.4274, 0.7745], ["O", 0.1696, 0.5209, 0.7143], ["O", 0.0954, 0.9318, 0.8427], ["O", 0.9549, 0.7207, 0.728], ["Ti", 0.3797, 0.4815, 0.8418], ["O", 0.0513, 0.6382, 0.8333], ["O", 0.7631, 0.1545, 0.8632], ["O", 0.8265, 0.658, 0.6677], ["Sm", 0.386, 0.5395, 0.7022], ["Ti", 0.7382, 0.3531, 0.7578], ["Ti", 0.0973, 0.8536, 0.7031], ["O", 0.64, 0.3951, 0.7294], ["Sm", 0.5351, 0.019, 0.8756], ["O", 0.4916, 0.9889, 0.6682], ["Ti", 0.436, 0.8127, 0.8147], ["Sm", 0.1938, 0.6387, 0.8758], ["O", 0.6702, 0.8288, 0.9626], ["Ti", 0.0909, 0.3424, 0.8116], ["Sm", 0.7753, 0.0604, 0.8124]]}, "definitions": "The barrier for holes is the channel's valence edge less the insulator's, and that for electrons is the insulator's conduction edge less the channel's. By our own rule, the glass's valence edge passes over one filled level for every 20 anions, which in oxides usually puts it 0.2 to 0.7 eV under the highest, and with nitrogen can put it further. Its conduction edge passes over up to as many empty levels that are spread over fewer than ten atoms.", "run_times": ["r²SCAN and HSE06 on the channel's crystal in our DFT code (8 atoms): 8 s on 16 vCPUs (Intel Xeon).", "melt, quench and vibrations of the glass with PET-MAD, 6 runs (97 atoms): 1,504 to 2,739 s each on 4 vCPUs (AMD EPYC).", "r²SCAN relaxation of the glass in our DFT code, 6 runs (97 atoms): 153 to 1,210 s each on 16 vCPUs (Intel Xeon).", "levels of the glass in our DFT code, once with HSE06 and twice with dielectric-dependent PBE0, 6 runs (97 atoms): 255 to 591 s each on 16 vCPUs (Intel Xeon).", "melt and quench of the insulator on the channel with PET-MAD, 10 runs (274 atoms): 869 to 2,784 s each on 16 vCPUs (AMD EPYC, Intel Xeon).", "r²SCAN relaxation of the stack in our DFT code, 10 runs (370 atoms): 229 to 608 s each on 16 vCPUs (Intel Xeon)."]}